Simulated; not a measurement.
{"formula": "KPb2Cl5", "space_group": "P2_1/c", "property": "the elastic constants, and the bulk, shear and Young's moduli", "method": {"name": "small strains, starting from the crystal as relaxed in vdW-DF2", "program": "VASP 6.6.1", "run_in": "vdW-DF2", "as_run": ["VASP strained the relaxed crystal, in vdW-DF2."], "in_general": "The cell is strained slightly along each independent direction, its atoms are relaxed, and the elastic constants are read from the stresses, in the ground state's own method and magnetic order. The moduli are Hill's means for a dense polycrystal at 0 K. They say how a perfect crystal gives at first, and nothing of when it yields or breaks. Our DFT code, VASP or ABINIT gives the forces and stresses, and our own scripts fit the constants to them. Outside our DFT code they also relax the atoms, and they correct VASP's stress for its cutoff."}, "notes": ["VASP strained the relaxed crystal, in vdW-DF2."], "values": {"bulk_modulus_in_GPa": 23, "shear_modulus_in_GPa": 11, "Young's_modulus_in_GPa": 27}, "structure": {"cell": {"a": 9.017, "b": 8.195, "c": 12.923, "beta": 90.05}, "sites": [["K", "4e", 0.0092, 0.0456, 0.3279], ["Pb", "4e", 0.2427, 0.5629, 0.4949], ["Pb", "4e", 0.5097, 0.004, 0.3255], ["Cl", "4e", 0.0396, 0.1789, 0.087], ["Cl", "4e", 0.2609, 0.6891, 0.7182], ["Cl", "4e", 0.2644, 0.1576, 0.8118], ["Cl", "4e", 0.2745, 0.5383, 0.998], ["Cl", "4e", 0.4609, 0.1639, 0.1006]], "relaxed_in": "vdW-DF2", "starting_structure": "a measured one from the Crystallography Open Database"}, "notes_on_the_results": {"notes": ["Elastic constants in GPa (atoms relaxed under strains of about 1%, x along a and y in the plane of a and b): C₁₁ = 39.3, C₁₂ = 16.5, C₁₃ = 19.1, C₂₂ = 30.0, C₂₃ = 16.1, C₃₃ = 37.0, C₄₄ = 11.6, C₅₅ = 10.7, C₆₆ = 13.0, C₁₅ = 1.4, C₂₅ = 0.1, C₃₅ = 0.2, C₄₆ = 0.0.", "A polycrystal, by Hill's mean: bulk modulus 23.0 GPa, shear modulus 10.6 GPa, Young's modulus 27.5 GPa, Poisson's ratio 0.30."]}, "run_times": {"this_calculation": ["The learned potential PET-OMat, finite-difference Hessian to precondition DFT's relaxation, 9 runs (32 atoms): 15 to 20 s each on 4 vCPUs (AMD EPYC), summing to 2.6 min.", "VASP, vdW-DF2 relaxation in a fixed cell for the elastic constants, 9 runs (32 atoms, 24 k-points): from 20 min (3 steps) to 98 min (13 steps) on 32 vCPUs, summing to 8.7 h.", "Together these used 279 vCPU-hours."]}}